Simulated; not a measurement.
{"formula": "Co3RhPt12", "space_group": "P4/mmm", "property": "relaxed structure and formation energy", "method": {"name": "r²SCAN", "program": "our DFT code", "known_error": "On magnetic metals in our tests, it missed measured formation enthalpies by 0.08 eV per atom and volumes by 2% on average. Its competing phases and elements may have used any of our builds. Put on one zero, their energies agreed within 0.13 meV per atom in nine of ten, but about one magnetic run in fifty ended in another state."}, "notes": ["A learned potential took the relaxation's first steps, and DFT finished it. No distortion of lower symmetry was looked for, except any that an order of spins or orbitals brings, so the crystal may be unstable against one.", "The values with spin–orbit coupling rest on a further run, with no atom moved and the spins started along c. All the others leave it out. In our tests on six compounds, our DFT code and VASP differed by 0.01 eV per atom on average in the coupling's effect on the formation energy.", "The hull is built from a list of measured and predicted phases of these elements, in the same method. Most of those were relaxed by a learned potential and then loosely by DFT, which in a few left the potential's cell as it was.", "In our tests the cohesive energies of 22 transition metals missed by 0.4 eV per atom on average, and a compound carries its elements' errors in proportion.", "The states at the Fermi level are averaged over about 0.1 eV.", "A label such as Co1 counts that element's sites, in the structure's order.", "The formation energy is relative to ferromagnetic fcc Co (lower in r²SCAN than its usual form), fcc Rh and fcc Pt.", "Our list of phases has no other structure of this formula, so none was compared.", "r²SCAN puts the magnetic metals Cr, Fe and Co too low in energy beside many of their compounds, so one that has been made can seem unstable, most of all where that element is among its competing phases. In our tests, the formation energies of CoSb, Co₂P, Zr₂Co, HfCo₂, FeGe, FeSi and Cr₃Si lay about 0.1 to 0.2 eV per atom above measured ones, but those of Pt's alloys with Cr or Fe (CrPt₃, FePt, FePt₃ and Fe₃Pt) lay about as far below.", "The magnetic orders were compared without spin–orbit coupling, which is strong on Rh, and can change which is lowest.", "r²SCAN can give a metal moments that are too large, or that the real one lacks, and can choose the wrong order."], "structure": {"cell": {"a": 3.88, "c": 15.536}, "sites": [["Co", "1a", 0, 0, 0], ["Co", "2g", 0, 0, 0.249], ["Rh", "1b", 0, 0, 0.5], ["Pt", "1c", 0.5, 0.5, 0], ["Pt", "1d", 0.5, 0.5, 0.5], ["Pt", "2h", 0.5, 0.5, 0.248], ["Pt", "4i", 0, 0.5, 0.1243], ["Pt", "4i", 0, 0.5, 0.3719]], "relaxed_in": "r²SCAN", "before_relaxation": {"source": "a calculated one from the Alexandria database", "space_group": "P4/mmm", "cell": {"a": 3.894, "c": 15.658}, "sites": [["Co", "1a", 0, 0, 0], ["Co", "2g", 0, 0, 0.2489], ["Rh", "1b", 0, 0, 0.5], ["Pt", "1c", 0.5, 0.5, 0], ["Pt", "1d", 0.5, 0.5, 0.5], ["Pt", "2h", 0.5, 0.5, 0.2472], ["Pt", "4i", 0, 0.5, 0.1239], ["Pt", "4i", 0, 0.5, 0.3709]]}}, "values": {"formation_energy_eV_per_atom": -0.104, "energy_above_hull_meV_per_atom": 5, "cohesive_energy_eV_per_atom": 5.59, "band_gap_eV": 0.0, "states_at_fermi_level_per_eV_per_atom": 0.99, "unenhanced_sommerfeld_coefficient_mJ_per_K2_per_mol_of_atoms": 2.33, "density_g_per_cm3": 18.61, "volume_Å3_per_atom": 14.62, "magnetic_order": "ferromagnetic", "kind_of_order_is_decided_in_this_method": true, "net_moment_μB_per_formula_unit": 11.31, "formation_energy_with_spin_orbit_eV_per_atom": -0.092, "band_gap_with_spin_orbit_eV": 0.0, "states_at_fermi_level_with_spin_orbit_per_eV_per_atom": 1.01, "dimensions_of_bonding": 3, "is_polar": false, "nearest_neighbours_Å": {"Co–Pt": 2.72, "Pt–Pt": 2.73, "Rh–Pt": 2.74}, "neighbours": {"Co1 and Co2": "12 Pt at 2.72 to 2.74 Å [cuboctahedron]", "Rh": "12 Pt (4 at 2.74 and 8 at 2.78 Å) [cuboctahedron]", "Pt1, Pt3 and Pt4": "8 Pt at 2.73 to 2.74 Å and 4 Co at 2.74 Å [cuboctahedron]", "Pt2": "4 Rh at 2.74 Å and 8 Pt at 2.78 Å [cuboctahedron]", "Pt5": "2 Co at 2.72 Å, 8 Pt (2 at 2.73, 4 at 2.74 and 2 at 2.78 Å) and 2 Rh at 2.78 Å [cuboctahedron]"}, "shortest_distances_of_other_pairs_Å": {"Co–Co": 3.87, "Rh–Rh": 3.88, "Co–Rh": 3.9}, "lowest_mixture_of_other_formulas": [{"formula": "Co2Pt7", "space_group": "Fmmm", "share_of_atoms": 0.688, "formation_energy_eV_per_atom": -0.123, "structure_is_by_analogy": true}, {"formula": "CoRh2Pt6", "space_group": "Fmmm", "share_of_atoms": 0.281, "formation_energy_eV_per_atom": -0.078, "structure_is_by_analogy": true}, {"formula": "CoPt8", "space_group": "I4/mmm", "share_of_atoms": 0.031, "formation_energy_eV_per_atom": -0.078, "structure_is_from": "OQMD"}], "energy_above_that_mixture_meV_per_atom": 5}, "run_times": {"relaxation_and_ground_state": ["The learned potential PET-OMat, first guess at the structure, which DFT may not use (16 atoms): 8 s on 4 vCPUs (Intel Xeon).", "Our DFT code, r²SCAN single point, 8 runs (16 atoms): from 30 s (196 k-points, light settings) to 78 s (196 k-points, spin-polarised, light settings) on 4 vCPUs (Intel Xeon), summing to 7.9 min.", "Our DFT code, r²SCAN single point, 12 runs (spin-polarised): from 16 s (16 atoms, 256 k-points, light settings) to 2.2 min (32 atoms, 128 k-points, light settings) on 16 vCPUs, summing to 13 min.", "Our DFT code, r²SCAN relaxation, 3 runs (16 atoms, spin-polarised): from 22 s (196 k-points, 4 steps) to 80 s (864 k-points, 4 steps) on 16 vCPUs (Intel Xeon), summing to 2.5 min.", "Our DFT code, r²SCAN single point (32 atoms, 128 k-points, spin-polarised, light settings): 3.9 min on 16 vCPUs (Intel Xeon).", "Our DFT code, r²SCAN single point with band energies (16 atoms, 864 k-points, bands at 111 k-points, spin-polarised): 66 s on 16 vCPUs (Intel Xeon).", "Our DFT code, r²SCAN single point with density of states (16 atoms, 98 k-points, 784-point k-mesh for the density of states, spin-polarised): 44 s on 16 vCPUs (Intel Xeon).", "Our DFT code, r²SCAN+SOC single point with density of states (16 atoms, 98 k-points, 784-point k-mesh for the density of states): 64 s on 16 vCPUs (AMD EPYC).", "Together these used 6.5 vCPU-hours."]}}